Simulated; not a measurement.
{"formula": "WCo5Pt6", "space_group": "Cmmm", "property": "magnetocrystalline anisotropy and orbital moments", "method": {"name": "r²SCAN with spin–orbit coupling, in the projected form, by second variation, summed by tetrahedra", "program": "dft", "known_error": "On 20 ferromagnetic metals in our tests, given their measured structures and orders, it had the measured easy direction for 16 and the anisotropy constant within a factor of two for 10, but another order can reverse its sign. r²SCAN has no unique form for spins that can tilt. On 60 random magnets with small cells, in the DFT code but with smearing, older PAW data and coarser k-meshes, the spin–orbit part in its multicollinear form, which we trust less, differed from the projected form's by a median of 21%, and had the other sign for 6. In the projected form, second variation came within 10% of self-consistent runs for 56 of the 58 of those that had both."}, "notes": ["The anisotropy is for 0 K, and includes the dipolar energy. We haven't tested the orbital moments against measurements.", "The remaining notes are on the crystal's structure and ground state.", "r²SCAN puts the magnetic metals Cr, Fe and Co too low in energy beside many of their compounds, so one that has been made can seem unstable, most of all where that element is among its competing phases.", "r²SCAN can give a metal moments that are too large, or that the real one lacks, and can choose the wrong order."], "caution": "Some of these results are doubtful; see the notes after them.", "values": {"anisotropy_constant_MJ_per_m3": 0.16, "anisotropy_energy_meV_per_magnetic_atom": 0.033, "easy_axis": "a", "hard_axis": "b", "direction_is_clear_of_the_k_point_error": false, "spin_magnetisation_T": 0.2, "orbital_moments_μB": {"spins along a": {"W": 0.046, "Co1": 0.049, "Co2": 0.032, "Co3": 0.07, "Pt1": 0.019, "Pt2": 0.001}, "spins along c": {"W": 0.023, "Co1": 0.076, "Co2": 0.085, "Co3": 0.109, "Pt1": 0.019, "Pt2": 0.011}}}, "structure": {"cell": {"a": 3.814, "b": 11.551, "c": 7.462}, "sites": [["W", "2a", 0, 0, 0], ["Co", "2d", 0, 0, 0.5], ["Co", "4i", 0, 0.337, 0], ["Co", "4j", 0, 0.3335, 0.5], ["Pt", "4l", 0, 0.5, 0.2528], ["Pt", "8n", 0, 0.1678, 0.2485]], "relaxed_in": "r²SCAN", "starting_structure": "a calculated one from the Alexandria database"}, "ground_state": {"method": "r²SCAN", "program": "dft", "energy_above_hull_meV_per_atom": 27, "magnetic_order": "ferrimagnetic"}, "notes_on_the_results": {"notes": ["In the calculated order, spins are parallel out to 2.77 Å, and opposed in all of the Co2–Co3 pairs at 3.73 Å and in none of the Co2–Co2 pairs at 3.77 Å. An element's sites are numbered as they come in the structure. The real crystal's pattern can be another.", "Spin–orbit coupling is added to the collinear state by second variation. In r²SCAN the spin moments within atomic spheres are W 0.04, Co1 2.13, Co2 −1.98, Co3 2.18, Pt1 0.10, Pt2 0.04 μB.", "The easiest direction comes out as a. Spins along c cost 0.0326 meV per magnetic atom more, and along b, the hardest, 0.2904. The barrier between the first two is K = 0.159 MJ/m³, to within about 0.146 from the k-points and how they are summed. K is too near its error, so which direction is easier isn't settled.", "In meV per magnetic atom, the energy along c less that along a is made of −0.040 from spin–orbit coupling in second variation with smearing, +0.014 from removing the smearing and +0.058 from the dipolar fields between the atoms (without a sample's shape). Half the change in each element's spin–orbit energy is W +0.160, Co −0.406, Pt +0.141. That splits what two elements cause together equally between them, and would add up to the first part if second order were exact.", "Orbital moments are means over a site's atoms, projected on orthogonalised (Löwdin) atomic orbitals, in second variation, and positive where parallel to the atom's spin.", "The anisotropy field 2|K|/M would be 1.97 T and the hardness 2.21, but no field, magnetic hardness or energy product is given as a value, since K's sign isn't settled.", "The elements' parts nearly cancel, so second variation may be far off a self-consistent result.", "The dipolar part is summed over the spin density of the run without spin–orbit coupling. It leaves out each atom's field on itself, taking an atom to be all the points that lie nearest to it.", "In its projected form, r²SCAN sees the spin density only along the direction that is being tested, so a tilt of the spins away from that direction has no exchange field.", "The finest k-mesh has 8,100 points. The directions' energies are summed on it by tetrahedra, which have no smearing but converge more slowly with the k-mesh. The density, the spin and orbital moments and the elements' shares have a Gaussian smearing of 0.1 eV. The PAW data and the cutoff, of 627 eV, are the defaults of the DFT code."]}, "run_times": {"this_property": ["r²SCAN single point (12 atoms, 300 k-points, spin-polarised): 92 s on 8 vCPUs (Intel Xeon).", "NumPy and SciPy, dipolar sum over the spin density: 12 s on 8 vCPUs (Intel Xeon).", "r²SCAN single point with force-theorem magnetic anisotropy, continued from the converged state, 2 runs (12 atoms, 300 k-points, spin-polarised): 13 min (2,400-point k-mesh for the non-self-consistent bands) and 27 min (8,100-point k-mesh for the non-self-consistent bands) on 8 vCPUs (Intel Xeon).", "Together these used 5.6 vCPU-hours."]}}